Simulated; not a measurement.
{"formula": "CaMg4Cu", "space_group": "Pmma", "property": "relaxed structure and formation energy", "method": {"name": "r²SCAN", "program": "dft", "known_error": "On alloys and other crystals with few anions or none in our tests, it missed measured formation enthalpies by 0.05 eV per atom and volumes by 1.5% on average. Its competing phases and elements may have used any of our builds. Put on one zero, their energies agreed within 0.13 meV per atom in nine of ten, but about one magnetic run in fifty ended in another state."}, "notes": ["A learned potential took the relaxation's first steps, and DFT finished it. No distortion of lower symmetry was looked for, except any that an order of spins or orbitals brings, so the crystal may be unstable against one.", "The hull is built from a list of measured and predicted phases of these elements, in the same method. Most of those were relaxed by a learned potential and then loosely by DFT, which in a few left the potential's cell as it was.", "In our tests the cohesive energies of 22 transition metals missed by 0.4 eV per atom on average, and a compound carries its elements' errors in proportion.", "The states at the Fermi level are averaged over about 0.1 eV.", "A label such as Mg1 counts that element's sites, in the structure's order.", "The formation energy is relative to fcc Ca, hcp Mg and fcc Cu.", "Our list of phases has no other structure of this formula, so none was compared."], "values": {"formation_energy_eV_per_atom": -0.088, "energy_above_hull_meV_per_atom": 25, "cohesive_energy_eV_per_atom": 2.22, "band_gap_eV": 0.0, "states_at_fermi_level_per_eV_per_atom": 0.41, "unenhanced_sommerfeld_coefficient_mJ_per_K2_per_mol_of_atoms": 0.97, "density_g_per_cm3": 2.4, "volume_Å3_per_atom": 23.13, "magnetic_order": "none", "dimensions_of_bonding": 3, "is_polar": false, "nearest_neighbours_Å": {"Mg–Cu": 2.63, "Ca–Cu": 3.02}, "neighbours": {"Ca": "1 Cu at 3.02 Å and 12 Mg at 3.44 to 3.76 Å", "Mg1": "2 Cu at 2.63 Å (180° apart), 8 Mg (4 at 3.05 and 4 at 3.15 Å) and 2 Ca at 3.76 Å", "Mg2": "2 Cu at 2.79 Å, 8 Mg (4 at 3.05, 2 at 3.07 and 2 at 3.35 Å) and 2 Ca at 3.44 Å [distorted cuboctahedron]", "Mg3": "2 Cu at 2.76 Å (99° apart), 6 Mg at 3.07 to 3.35 Å and 4 Ca (2 at 3.47 and 2 at 3.55 Å)", "Cu": "8 Mg (2 at 2.63, 4 at 2.76 and 2 at 2.79 Å) and 1 Ca at 3.02 Å"}, "lowest_mixture_of_other_formulas": [{"formula": "CaMg2", "space_group": "P6_3/mmc", "share_of_atoms": 0.5, "formation_energy_eV_per_atom": -0.131, "structure_is_from": "the Materials Project"}, {"formula": "Mg2Cu", "space_group": "Fddd", "share_of_atoms": 0.5, "formation_energy_eV_per_atom": -0.095, "structure_is_from": "the Materials Project"}], "energy_above_that_mixture_meV_per_atom": 25}, "structure": {"cell": {"a": 8.701, "b": 4.213, "c": 7.571}, "sites": [["Ca", "2e", 0.25, 0, 0.4045], ["Mg", "2a", 0, 0, 0], ["Mg", "2f", 0.25, 0.5, 0.0459], ["Mg", "4j", 0.0656, 0.5, 0.6998], ["Cu", "2e", 0.25, 0, 0.8038]], "relaxed_in": "r²SCAN", "before_relaxation": {"source": "a calculated one from the Alexandria database", "space_group": "Pmma", "cell": {"a": 8.74, "b": 4.24, "c": 7.568}, "sites": [["Ca", "2e", 0.25, 0, 0.4038], ["Mg", "2a", 0, 0, 0], ["Mg", "2f", 0.25, 0.5, 0.0498], ["Mg", "4j", 0.0636, 0.5, 0.6995], ["Cu", "2e", 0.25, 0, 0.8045]]}}, "notes_on_the_results": {"notes": ["The relaxed crystal is itself among the listed phases, one from Alexandria.", "No moments survive from a start with parallel spins."]}, "run_times": {"relaxation_and_ground_state": ["The learned potential PET-MAD, first guess at the structure, which DFT may not use (12 atoms): 15 s on 4 vCPUs (AMD EPYC).", "r²SCAN single point, 3 runs (12 atoms): from 21 s (126 k-points, light settings) to 27 s (126 k-points, spin-polarised, light settings) on 4 vCPUs (AMD EPYC), summing to 73 s.", "r²SCAN single point (12 atoms, 320 k-points): 10 s on 16 vCPUs (AMD EPYC).", "r²SCAN relaxation, 2 runs (12 atoms): 9 s (144 k-points, 4 steps) and 23 s (320 k-points, 5 steps) on 16 vCPUs (AMD EPYC).", "r²SCAN single point with band energies (12 atoms, 168 k-points, bands at 170 k-points): 14 s on 16 vCPUs (AMD EPYC).", "Together these used 21 vCPU-minutes."]}}